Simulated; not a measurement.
{"material": "P6₃/mmc Pr(0001) on Cmcm V₂B₃(111)", "family": "joints between two conductors", "design": {"substrate": "V2B3", "film": "Pr", "fit": 1}, "method": "One abrupt interface between two stoichiometric slabs in vacuum, at 0 K, with the film strained to the substrate. Indices are on the axes of each space group's standard setting. Each crystal was relaxed beforehand in r²SCAN+rVV10 in VASP. The learned potential PET-MAD ranked its faces and endings, and with D3 chose the arrangement, and but for magnetic metals and some other magnets set the film's thinning and inner displacements and each slab's far face, which DFT holds as they are. r²SCAN+rVV10 in our DFT code (PAW, 480 eV, dipole correction) relaxed up to 6 Å on each side of the interface, and the same atoms of each slab alone, for up to three pairs of endings. The values are those of the pair with the highest work of separation less the cost of its two cuts, which is the potential's less what the bare slabs gain in DFT.", "check_against_measurements": {"summary": "The works were compared with published values for 30 pairs. The 6 pairs of solid elements, whose values rest on estimated surface energies, were 0.27 J/m² off (root mean square), but the 24 of a metal on a carbide, nitride or boride, mostly measured as liquid drops and then raised by 28% (the median by which the solid metals' calculated surface energies exceed their liquids' measured surface tensions), were 1.3 J/m² too high on average, and their differences hardly beat predicting none (1.15 against 1.26 J/m²). The work functions of 41 faces, nearly all of elements, were 0.31 eV off, and 0.11 eV too low on average. Works between other compounds, and the distance, are unchecked. About a fifth of the library was added after this comparison: most of its magnets, ordered alloys and semimetals, every crystal of over 24 atoms, and those with Pr, Nd or a noble gas.", "properties": {"work of separation": {"bar": "missed, with an error in a change of 1.18 J/m², against a bar of 0.45 and 1.44 for predicting no change", "least_change_taken_as_resolved": "1.45 J/m²"}, "contact potential": {"bar": "missed, with an error in a change of 0.41 eV, against a bar of 0.30 and 0.82 for predicting no change", "least_change_taken_as_resolved": "0.45 eV"}}}, "warnings": ["The 4f electrons of Pr are held in the core, as for a trivalent atom, by pslibrary's PAW files with an added f projector that was set by agreement with VASP.", "Nothing tests how far the two crystals would react in time, or whether this interface could be grown. Other faces, endings or oxygen contents can give very different values."], "caution": "Some of these results are doubtful; see the notes after them.", "substrate": {"formula": "V2B3", "space_group": "Cmcm", "lattice_lengths_A": [3.02, 18.328, 2.968], "face": "(111)", "cells_in_the_ending": 1, "outer_planes_before_relaxing": "V₂B, B at 0.3 Å, VB₂ at 0.8 Å, VB₂ at 1.6 Å", "on_the_relaxed_bare_face": "each element's outermost atom lies at a depth of 0.0 Å for B and 0.1 Å for V", "bare_work_function_eV": 4.83}, "film": {"formula": "Pr", "space_group": "P6_3/mmc", "lattice_lengths_A": [3.727, 3.727, 11.948], "face": "(0001)", "cells_in_the_ending": 1, "outer_planes_before_relaxing": "Pr, Pr at 3.0 Å", "note": "The lattice lengths are the unstrained crystal's, and the bare levels the strained film's.", "bare_work_function_eV": 3.38}, "fit": "10 cells of Pr(0001) on 3 of V₂B₃(111), with [14-50] along [11-2], in 117.2 Å² and 190 atoms; the film is strained by −1.0% and −1.6% in the plane and +1.7% along its normal", "values": {"work_of_separation_J_per_m2": 3.27, "shortest_distance_across_A": 2.6, "contact_potential_eV": -1.45}, "standard_errors": {"contact_potential_eV": 0.03}, "definitions": {"work_of_separation_J_per_m2": "The energy to part the interface into two relaxed slabs, with the film still strained.", "shortest_distance_across_A": "The shortest distance between an atom of the substrate and one of the film.", "contact_potential_eV": "The film's work function less the substrate's, on the bare faces that join.", "standard_errors": "Rough allowances for tied endings, a field in a slab, charge in r²SCAN's bands or a semimetal's gap on the k-mesh. They aren't statistical, and leave out the method's own error."}, "search": ["the learned potential PET-MAD, with D3's dispersion, relaxed 48 placings of 3 pairs of endings, and has a work of separation of 3.43 J/m² for this one", "V₂B₃ ends, before relaxing and in one cell of its face, in V₂B, B at 0.3 Å, VB₂ at 0.8 Å, VB₂ at 1.6 Å", "Pr ends, before relaxing and in one cell of its face, in Pr, Pr at 3.0 Å", "the potential has no spin, and was given La in place of Pr"], "other_endings": ["in the same DFT with V₂B₃ ending in VB₂, V₂B at 0.7 Å, B at 0.9 Å, VB₂ at 1.4 Å, which ranks 0.00 J/m² behind: contact potential −1.39 eV and work of separation 3.26 J/m², with a bare work function of 4.76 eV for V₂B₃ and Pr–B nearest across (its joined cell's furthest atom, of Pr, moved 1.41 Å; less sure, for a rearranged joined cell and a rearranged bare slab)", "in the same DFT with V₂B₃ ending in VB₂, VB₂ at 0.9 Å, V₂B at 1.5 Å, B at 1.7 Å, which ranks 0.18 J/m² behind: contact potential −1.29 eV and work of separation 3.08 J/m², with a bare work function of 4.67 eV for V₂B₃ and Pr–B nearest across (its joined cell's furthest atom, of Pr, moved 2.16 Å; less sure, for a rearranged joined cell, a rearranged bare slab and a slab that may have changed form)", "another pair of endings ties with the first, in this ranking or in the potential's alone, so its values could have come first"], "bonding": "shortest distance across 2.60 Å (Pr–B, the film's atom first); contacts within 1.17 times their covalent radii and 0.7 Å of both atoms' shortest: Pr–B 25.6 per nm² at 2.60–3.32 Å, Pr–V 17.9 per nm² at 2.79–3.42 Å", "structure": {"cell_A": [[3.158, 9.225, 0.0], [-12.704, 0.0, 0.0], [0.0, 0.0, 34.56]], "symbols": "B V B B V B B V V B B V B B V B B V V B B V B B V B B V V B B V B B V B B V V B B V B B V B B V V B B V B B V B B V V B B V B B V B B V V B B V B B V B B V V B B V B B V B B V V B B V B B V B B V V B B V B B V B B V V B B V B B V B B V V B B V B B V B B V V B B V B B V B B V V B B V B B V B B V V B Pr Pr Pr Pr Pr Pr Pr Pr Pr Pr Pr Pr Pr Pr Pr Pr Pr Pr Pr Pr Pr Pr Pr Pr Pr Pr Pr Pr Pr Pr Pr Pr Pr Pr Pr Pr Pr Pr Pr Pr", "substrate_atoms": 150, "positions_from_the_learned_potential_A": [[-8.12, 1.73, 6.88], [-6.08, 2.53, 7.13], [-8.13, 3.37, 7.09], [-6.02, 8.23, 7.63], [-8.21, 9.15, 7.81], [-5.0, 0.68, 7.58], [-4.98, 4.26, 8.07], [-7.1, 4.86, 8.32], [-9.23, 6.54, 8.5], [-7.11, 7.19, 8.4], [-5.97, 1.45, 8.96], [-8.1, 2.31, 9.11], [-5.97, 3.18, 9.16], [-8.11, 7.98, 9.69], [-5.99, 8.86, 9.83], [-7.03, 0.48, 9.91], [-7.03, 3.98, 10.3], [-4.91, 4.66, 10.37], [-7.03, 6.28, 10.55], [-9.15, 6.95, 10.64], [-8.06, 1.22, 11.06], [-5.94, 2.07, 11.16], [-8.06, 2.93, 11.26], [-5.94, 7.75, 11.8], [-8.06, 8.61, 11.9], [-4.87, 0.24, 12.0], [-4.87, 3.74, 12.39], [-6.98, 4.41, 12.47], [-9.1, 6.03, 12.65], [-6.99, 6.7, 12.73], [-5.9, 0.97, 13.15], [-8.01, 1.82, 13.25], [-5.9, 2.68, 13.33], [-8.02, 7.51, 13.89], [-5.91, 8.38, 14.0], [-8.02, 9.22, 14.11], [-6.95, 3.47, 14.47], [-4.82, 4.16, 14.56], [-6.94, 5.79, 14.74], [-9.09, 6.47, 14.82], [-7.96, 0.71, 15.33], [-5.82, 1.6, 15.27], [-7.96, 2.41, 15.51], [-5.88, 7.28, 16.1], [-7.98, 8.05, 16.0], [-5.9, 8.99, 16.29], [-4.79, 3.26, 16.6], [-6.9, 3.95, 16.56], [-9.02, 5.52, 16.73], [-6.93, 6.14, 16.93], [-3.88, 1.73, 6.88], [-1.85, 2.53, 7.13], [-3.9, 3.37, 7.09], [-1.78, 8.23, 7.63], [-3.97, 9.15, 7.81], [-0.77, 0.68, 7.58], [-0.75, 4.26, 8.07], [-2.87, 4.86, 8.32], [-5.0, 6.54, 8.5], [-2.88, 7.19, 8.4], [-1.74, 1.45, 8.96], [-3.87, 2.31, 9.11], [-1.74, 3.18, 9.16], [-3.87, 7.98, 9.69], [-1.76, 8.86, 9.83], [-2.8, 0.48, 9.91], [-2.8, 3.98, 10.3], [-0.67, 4.66, 10.37], [-2.79, 6.28, 10.55], [-4.91, 6.95, 10.64], [-3.83, 1.22, 11.06], [-1.7, 2.07, 11.16], [-3.83, 2.93, 11.26], [-1.71, 7.75, 11.8], [-3.82, 8.61, 11.9], [-0.63, 0.24, 12.0], [-0.63, 3.74, 12.39], [-2.75, 4.41, 12.47], [-4.87, 6.03, 12.65], [-2.75, 6.7, 12.73], [-1.66, 0.97, 13.15], [-3.78, 1.82, 13.25], [-1.66, 2.69, 13.34], [-3.79, 7.51, 13.89], [-1.67, 8.39, 14.0], [-3.79, 9.22, 14.1], [-2.71, 3.48, 14.49], [-0.58, 4.16, 14.57], [-2.71, 5.8, 14.74], [-4.85, 6.48, 14.82], [-3.7, 0.73, 15.35], [-1.58, 1.6, 15.27], [-3.72, 2.44, 15.51], [-1.64, 7.32, 16.07], [-3.75, 8.07, 16.0], [-1.66, 9.03, 16.27], [-0.56, 3.25, 16.63], [-2.66, 4.01, 16.59], [-4.77, 5.53, 16.74], [-2.7, 6.24, 16.91], [0.35, 1.73, 6.88], [-10.32, 2.53, 7.13], [0.34, 3.37, 7.09], [2.45, 8.23, 7.63], [0.26, 9.15, 7.81], [-9.24, 0.68, 7.58], [-9.22, 4.26, 8.07], [1.37, 4.86, 8.32], [-0.76, 6.54, 8.5], [1.36, 7.19, 8.4], [-10.21, 1.45, 8.96], [0.37, 2.31, 9.11], [-10.21, 3.18, 9.16], [0.36, 7.98, 9.69], [2.48, 8.86, 9.83], [-11.27, 0.48, 9.91], [-11.26, 3.98, 10.3], [-9.14, 4.66, 10.37], [1.44, 6.28, 10.55], [-0.68, 6.95, 10.64], [0.41, 1.22, 11.06], [-10.17, 2.07, 11.16], [0.41, 2.93, 11.26], [2.53, 7.75, 11.8], [0.41, 8.61, 11.9], [-9.1, 0.24, 12.0], [-9.1, 3.74, 12.39], [1.49, 4.41, 12.47], [-0.63, 6.03, 12.65], [1.48, 6.7, 12.73], [-10.13, 0.97, 13.15], [0.46, 1.82, 13.25], [-10.13, 2.68, 13.33], [0.45, 7.52, 13.88], [2.57, 8.38, 14.0], [-2.71, 0.0, 14.11], [-11.18, 3.47, 14.47], [-9.05, 4.15, 14.56], [1.52, 5.79, 14.74], [-0.61, 6.48, 14.81], [-12.19, 0.71, 15.34], [-10.06, 1.59, 15.27], [0.51, 2.42, 15.51], [-10.12, 7.28, 16.11], [0.49, 8.07, 15.99], [2.57, 8.99, 16.29], [-9.03, 3.24, 16.61], [-11.11, 3.97, 16.56], [-0.58, 5.55, 16.74], [1.51, 6.16, 16.93], [-7.5, 3.15, 27.68], [-9.64, 3.15, 24.86], [-10.37, 5.02, 22.0], [-11.6, 1.29, 18.03], [-7.51, 6.84, 27.68], [-9.64, 6.84, 24.86], [1.97, 8.96, 21.7], [0.21, 4.41, 19.18], [-4.33, 5.0, 27.68], [-6.46, 5.0, 24.86], [-7.62, 6.73, 21.87], [-9.02, 4.21, 19.27], [-1.15, 3.15, 27.68], [-3.28, 3.15, 24.86], [-4.24, 5.06, 22.27], [-5.64, 4.02, 19.2], [-10.67, 1.31, 27.68], [-0.1, 1.31, 24.86], [-1.04, 2.86, 21.73], [-2.85, 1.46, 18.01], [-4.33, 8.69, 27.68], [-6.47, 8.69, 24.86], [-10.6, 1.24, 21.43], [-10.03, 7.71, 18.84], [-1.15, 6.84, 27.68], [-3.29, 6.84, 24.86], [-4.12, 8.53, 21.66], [-5.86, 7.7, 18.87], [-10.68, 5.0, 27.68], [-0.11, 5.0, 24.86], [-0.86, 6.81, 22.06], [-2.86, 5.28, 19.52], [-4.32, 1.31, 27.68], [-6.46, 1.31, 24.86], [-7.4, 2.78, 22.07], [-7.4, 1.28, 18.04], [2.02, 8.69, 27.68], [-0.12, 8.69, 24.86], [-4.37, 1.44, 21.56], [-1.4, 7.98, 18.76]], "relaxed_positions_A": [[-8.12, 1.73, 6.88], [-6.08, 2.53, 7.13], [-8.13, 3.37, 7.09], [-6.02, 8.23, 7.63], [-8.21, 9.15, 7.81], [-5.0, 0.68, 7.58], [-4.98, 4.26, 8.07], [-7.1, 4.86, 8.32], [-9.23, 6.54, 8.5], [-7.11, 7.19, 8.4], [-5.97, 1.45, 8.96], [-8.1, 2.31, 9.11], [-5.97, 3.18, 9.16], [-8.11, 7.98, 9.69], [-5.99, 8.86, 9.83], [-7.03, 0.48, 9.91], [-7.03, 3.98, 10.3], [-4.91, 4.66, 10.37], [-7.03, 6.28, 10.55], [-9.15, 6.95, 10.64], [-8.06, 1.22, 11.06], [-5.94, 2.07, 11.16], [-8.06, 2.93, 11.26], [-5.94, 7.75, 11.8], [-8.06, 8.61, 11.9], [-4.87, 0.24, 12.0], [-4.86, 3.75, 12.4], [-6.98, 4.41, 12.48], [-9.1, 6.03, 12.65], [-6.99, 6.7, 12.73], [-5.9, 0.97, 13.16], [-8.01, 1.82, 13.25], [-5.89, 2.68, 13.34], [-8.03, 7.5, 13.9], [-5.91, 8.38, 14.03], [-8.03, 9.22, 14.13], [-6.95, 3.47, 14.49], [-4.81, 4.16, 14.57], [-6.95, 5.77, 14.73], [-9.1, 6.45, 14.84], [-7.98, 0.7, 15.36], [-5.82, 1.6, 15.27], [-7.96, 2.41, 15.54], [-5.89, 7.27, 16.11], [-8.0, 8.03, 16.01], [-5.92, 8.98, 16.33], [-4.8, 3.27, 16.64], [-6.89, 3.96, 16.58], [-9.03, 5.51, 16.79], [-6.94, 6.11, 16.87], [-3.88, 1.73, 6.88], [-1.85, 2.53, 7.13], [-3.9, 3.37, 7.09], [-1.78, 8.23, 7.63], [-3.97, 9.15, 7.81], [-0.77, 0.68, 7.58], [-0.75, 4.26, 8.07], [-2.87, 4.86, 8.32], [-5.0, 6.54, 8.5], [-2.88, 7.19, 8.4], [-1.74, 1.45, 8.96], [-3.87, 2.31, 9.11], [-1.74, 3.18, 9.16], [-3.87, 7.98, 9.69], [-1.76, 8.86, 9.83], [-2.8, 0.48, 9.91], [-2.8, 3.98, 10.3], [-0.67, 4.66, 10.37], [-2.79, 6.28, 10.55], [-4.91, 6.95, 10.64], [-3.83, 1.22, 11.06], [-1.7, 2.07, 11.16], [-3.83, 2.93, 11.26], [-1.71, 7.75, 11.8], [-3.82, 8.61, 11.9], [-0.63, 0.24, 12.0], [-0.63, 3.75, 12.4], [-2.74, 4.41, 12.48], [-4.87, 6.04, 12.65], [-2.75, 6.7, 12.73], [-1.66, 0.97, 13.16], [-3.78, 1.83, 13.25], [-1.66, 2.69, 13.35], [-3.79, 7.51, 13.9], [-1.67, 8.38, 14.02], [-3.8, 9.22, 14.12], [-2.71, 3.48, 14.51], [-0.58, 4.16, 14.58], [-2.71, 5.78, 14.75], [-4.86, 6.46, 14.82], [-3.72, 0.73, 15.37], [-1.58, 1.6, 15.27], [-3.72, 2.44, 15.55], [-1.64, 7.31, 16.1], [-3.76, 8.04, 16.02], [-1.67, 9.02, 16.28], [-0.55, 3.26, 16.68], [-2.65, 4.0, 16.61], [-4.78, 5.51, 16.76], [-2.7, 6.21, 16.91], [0.35, 1.73, 6.88], [-10.32, 2.53, 7.13], [0.34, 3.37, 7.09], [2.45, 8.23, 7.63], [0.26, 9.15, 7.81], [-9.24, 0.68, 7.58], [-9.22, 4.26, 8.07], [1.37, 4.86, 8.32], [-0.76, 6.54, 8.5], [1.36, 7.19, 8.4], [-10.21, 1.45, 8.96], [0.37, 2.31, 9.11], [-10.21, 3.18, 9.16], [0.36, 7.98, 9.69], [2.48, 8.86, 9.83], [-11.27, 0.48, 9.91], [-11.26, 3.98, 10.3], [-9.14, 4.66, 10.37], [1.44, 6.28, 10.55], [-0.68, 6.95, 10.64], [0.41, 1.22, 11.06], [-10.17, 2.07, 11.16], [0.41, 2.93, 11.26], [2.53, 7.75, 11.8], [0.41, 8.61, 11.9], [-9.1, 0.24, 12.0], [-9.1, 3.75, 12.4], [1.49, 4.41, 12.48], [-0.63, 6.04, 12.65], [1.48, 6.7, 12.73], [-10.13, 0.97, 13.16], [0.46, 1.82, 13.25], [-10.13, 2.68, 13.35], [0.45, 7.51, 13.9], [2.56, 8.38, 14.02], [-2.71, 0.01, 14.12], [-11.18, 3.47, 14.49], [-9.05, 4.15, 14.58], [1.52, 5.78, 14.74], [-0.62, 6.48, 14.82], [-12.2, 0.71, 15.37], [-10.06, 1.59, 15.27], [0.51, 2.43, 15.55], [-10.12, 7.27, 16.13], [0.48, 8.07, 16.01], [2.57, 8.99, 16.33], [-9.03, 3.24, 16.66], [-11.11, 3.97, 16.59], [-0.58, 5.55, 16.74], [1.49, 6.15, 16.9], [-7.7, 2.95, 27.93], [-9.84, 2.95, 25.11], [-10.74, 4.85, 22.32], [-11.43, 1.27, 18.03], [-7.71, 6.64, 27.93], [-9.85, 6.64, 25.11], [1.71, 8.6, 22.05], [0.24, 4.53, 19.21], [-4.53, 4.8, 27.93], [-6.67, 4.8, 25.11], [-7.74, 6.56, 22.05], [-9.17, 3.92, 19.4], [-1.35, 2.95, 27.93], [-3.49, 2.95, 25.11], [-4.61, 4.89, 22.34], [-5.7, 3.87, 19.26], [-10.88, 1.11, 27.93], [-0.31, 1.11, 25.11], [-1.27, 2.8, 21.84], [-2.79, 1.45, 18.06], [-4.54, 8.49, 27.93], [-6.68, 8.49, 25.11], [-10.8, 1.02, 21.81], [-10.19, 7.61, 18.87], [-1.36, 6.64, 27.93], [-3.5, 6.64, 25.11], [-4.29, 8.49, 21.81], [-6.17, 7.56, 18.89], [-10.88, 4.8, 27.93], [-0.32, 4.8, 25.11], [-1.24, 6.52, 22.16], [-3.02, 5.31, 19.47], [-4.53, 1.11, 27.93], [-6.66, 1.11, 25.11], [-7.59, 2.75, 22.07], [-7.26, 1.21, 18.05], [1.81, 8.49, 27.93], [-0.33, 8.49, 25.11], [-4.44, 1.26, 21.76], [-1.45, 7.98, 18.78]], "largest_force_eV_per_A": 0.059}, "notes_on_the_results": {"warnings": ["The joined cell has rearranged, moving an atom of Pr in Pr by 3.6 Å, and another search could end elsewhere.", "Alone, the slab of Pr has rearranged, moving an atom of Pr by 1.9 Å, much as in the joined cell. Its bare levels are that slab's, and the work is measured against it.", "In the joined cell, through much of the slab of Pr, some distances between neighbours have changed by about 0.3 Å beyond any strain, so it may no longer have the structure that is named."]}, "run_times": ["structure search with the learned potential PET-MAD and D3 (190 atoms): 476 s on 16 vCPUs (AMD EPYC).", "r²SCAN+rVV10 relaxation of a slab in our DFT code, 8 runs (150 to 190 atoms): 93 to 1,472 s each on 16 vCPUs (AMD EPYC, Intel Xeon).", "r²SCAN+rVV10 single point of a slab in our DFT code, 3 runs (190 atoms): 309 to 381 s each on 60 vCPUs (Intel Xeon).", "r²SCAN+rVV10 single point of a slab in our DFT code, 3 runs (150 atoms): 98 to 315 s each on 16 vCPUs (Intel Xeon).", "r²SCAN+rVV10 relaxation of a slab in our DFT code (40 atoms): 551 s on 16 vCPUs (Intel Xeon).", "r²SCAN+rVV10 single point of a slab in our DFT code (40 atoms): 286 s on 16 vCPUs (Intel Xeon)."]}